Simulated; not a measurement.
{"material": "amorphous Si₆₈Ge₃₂ oxide", "family": "silicate glasses and oxynitrides", "design": {"base": "Si", "second": "Ge", "second_percent": 32, "third": null, "third_percent": 0, "fourth": null, "fourth_percent": 0, "nitrogen": 0}, "nominal_atomic_percent": {"Ge": 10.67, "O": 66.67, "Si": 22.67}, "method": "One cell of this glass, which learned potentials quenched from the melt and DFT then relaxed. One cell's values scatter about the glass's. Springs kept the hot anions from pairing. So fast a quench leaves more disorder than a real glass has, and the composition may really crystallise or unmix. VASP then calculated the cells in r²SCAN+rVV10 at one k-point, without spin. A cell counts as relaxed if no force is over 0.15 eV/Å. A learned potential proposes how the ions follow a strain or a field, and directions in which it slides are pinned. That can leave one cell's modulus a fifth too high. The moduli are Voigt's averages, an upper bound. Neighbours are counted within 1.32 times the cation's usual distance to its three nearest anions, and their means are over the cations. The mean bond length averages each kind of bond's median. The formation energy is from the elements' crystals and molecules, whose runs had their own cutoff and k-meshes, with no correction. The electrons' responses are plain r²SCAN's. The spectrum is of independent electrons on a finer mesh, with the empty bands raised by HSE06's shift. Tauc's line is fitted where α is 30,000 to 200,000 per cm, and no gap is given where it ends well below the cells' lowest transitions. The index is at 633 nm, from ε∞ in a finite field, with that spectrum's dispersion.", "check_against_measurements": {"summary": "Against measurements on dense films and bulk glasses of oxides and oxynitrides, this method's mean error, and its root-mean-square error in a change, were: density 1% low and 5% (45 cases); Young's modulus 18% low and 21% (29 cases); index 1% high and 3% (34 cases); dielectric constant κ 3% low and 37% (76 cases); Tauc gap 13% low and 23% (31 cases, and 1 with no value). Over amorphous materials of all sorts, they were 1% high and 2% for 50 bond lengths, and 1% high and 13% for 53 coordination numbers. No formation energy or thermal conductivity was compared.", "properties": {"density": {"bar": "met", "least_change_taken_as_resolved": "12%"}, "Young's modulus": {"bar": "missed, with an error in a change of 21% (23% among films), against a bar of 11% and 64% for predicting no change", "least_change_taken_as_resolved": "26%"}, "refractive index": {"bar": "missed, with an error in a change of 4.1% among films, against a bar of 3.5% and 19% for predicting no change", "least_change_taken_as_resolved": "7%"}, "dielectric constant κ": {"bar": "missed, with an error in a change of 37% (45% among films), against a bar of 15% and 90% for predicting no change", "least_change_taken_as_resolved": "45%"}, "Tauc gap": {"bar": "missed, with an error in a change of 23%, against a bar of 9% and 39% for predicting no change", "least_change_taken_as_resolved": "26%"}, "mean bond length": {"bar": "missed, with an error in a change of 2.7% among films, against a bar of 2% and 22% for predicting no change", "least_change_taken_as_resolved": "4%"}, "mean coordination number": {"bar": "missed, with an error in a change of 13% (15% among films), against a bar of 10% and 69% for predicting no change", "least_change_taken_as_resolved": "17%"}}}, "atoms_in_the_cell": {"Ge": 11, "O": 68, "Si": 23}, "density_g_per_cm3": 2.597, "youngs_modulus_gpa": 60.526, "mean_coordination": 4.088, "mean_bond_length_angstrom": 1.665, "formation_energy_ev_per_atom": -2.538, "static_dielectric_constant": 4.145, "refractive_index": 1.492, "tauc_gap_ev": 5.931, "bulk_modulus_gpa": 33.253, "shear_modulus_gpa": 25.29, "electronic_dielectric_constant": 2.199, "hse06_gap_between_levels_at_gamma_ev": 5.909, "failures": [], "structure_from_the_learned_potential": {"cubic_cell_side_angstrom": 11.809, "positions_angstrom": {"Ge": [[7.754, 0.718, 3.847], [9.607, 4.122, 11.029], [3.511, 8.222, 10.996], [8.235, 10.011, 5.566], [10.332, 8.51, 7.086], [5.306, 3.058, 10.077], [1.884, 3.711, 5.008], [1.008, 7.446, 5.894], [0.241, 1.579, 6.762], [8.077, 6.249, 2.611], [3.036, 5.52, 6.942]], "O": [[7.337, 1.321, 5.44], [4.039, 1.633, 6.812], [0.869, 11.486, 10.342], [0.864, 2.241, 10.805], [8.516, 1.9, 2.817], [1.986, 9.101, 10.958], [11.569, 7.284, 7.126], [2.127, 4.547, 11.025], [11.061, 5.47, 2.586], [8.191, 10.874, 7.086], [6.435, 6.91, 2.361], [1.258, 9.247, 5.767], [8.637, 3.52, 5.133], [7.917, 4.534, 2.827], [2.567, 7.474, 7.037], [1.175, 3.033, 6.458], [3.241, 6.786, 10.054], [8.92, 6.612, 1.143], [9.418, 8.161, 8.51], [4.911, 8.76, 7.764], [0.64, 3.523, 1.252], [8.957, 8.242, 10.998], [2.291, 2.168, 4.158], [10.604, 2.104, 5.912], [10.968, 3.032, 3.499], [6.688, 6.906, 11.545], [9.169, 6.747, 3.873], [4.595, 2.732, 11.615], [6.395, 0.244, 2.867], [5.068, 1.635, 9.14], [1.411, 4.491, 3.533], [5.045, 9.744, 3.001], [2.365, 4.919, 8.418], [6.773, 9.144, 5.132], [4.314, 7.661, 0.665], [3.561, 4.012, 5.814], [1.485, 9.934, 8.374], [10.736, 4.937, 5.166], [3.789, 0.465, 2.748], [8.76, 5.573, 10.561], [9.514, 2.852, 9.843], [1.019, 0.033, 6.388], [4.952, 11.079, 4.949], [2.466, 1.291, 8.929], [8.224, 2.839, 7.576], [5.073, 5.133, 0.948], [4.865, 2.218, 4.375], [4.65, 6.248, 6.862], [4.579, 9.39, 10.288], [11.808, 7.265, 4.427], [6.493, 2.922, 1.473], [11.009, 10.134, 7.201], [9.119, 10.5, 9.623], [1.732, 5.629, 5.752], [11.295, 4.549, 11.0], [6.559, 10.38, 9.044], [8.685, 11.093, 4.251], [7.877, 0.826, 9.111], [11.724, 1.412, 8.472], [9.066, 3.411, 0.731], [4.288, 8.382, 5.234], [3.874, 3.12, 2.196], [4.547, 4.561, 9.665], [4.156, 11.181, 8.273], [7.024, 3.228, 9.981], [6.094, 3.415, 6.31], [9.315, 8.654, 5.693], [11.338, 9.193, 10.118]], "Si": [[0.793, 3.711, 11.459], [0.794, 10.302, 6.916], [5.037, 9.952, 8.852], [4.163, 7.809, 6.736], [8.32, 6.845, 11.472], [10.247, 3.384, 4.944], [0.981, 9.908, 9.94], [3.64, 1.984, 3.316], [7.953, 11.092, 8.676], [8.145, 2.402, 9.118], [8.016, 3.187, 1.942], [1.016, 1.137, 9.648], [4.69, 2.764, 5.874], [3.06, 5.194, 9.869], [5.03, 3.522, 1.145], [7.593, 2.777, 6.11], [5.283, 9.486, 4.625], [5.605, 6.681, 0.939], [5.003, 11.369, 3.31], [9.748, 9.032, 9.845], [0.105, 4.085, 2.657], [10.699, 6.155, 4.039], [3.895, 0.958, 8.277]]}}, "structure_relaxed_by_dft": {"cubic_cell_side_angstrom": 11.744, "positions_angstrom": {"Ge": [[7.703, 0.681, 3.775], [9.569, 4.16, 10.949], [3.489, 8.215, 10.966], [8.215, 9.976, 5.564], [10.283, 8.436, 7.1], [5.308, 3.154, 9.964], [1.852, 3.692, 4.968], [1.006, 7.356, 5.889], [0.225, 1.532, 6.698], [7.987, 6.192, 2.63], [3.053, 5.442, 6.917]], "O": [[7.256, 1.265, 5.375], [3.965, 1.52, 6.645], [0.855, 11.462, 10.3], [0.875, 2.299, 10.69], [8.477, 1.858, 2.75], [2.0, 9.133, 10.961], [11.507, 7.197, 7.136], [2.158, 4.58, 11.012], [10.945, 5.416, 2.581], [8.218, 10.889, 7.062], [6.349, 6.862, 2.397], [1.281, 9.15, 5.758], [8.562, 3.458, 5.061], [7.813, 4.475, 2.799], [2.563, 7.373, 7.049], [1.126, 3.007, 6.406], [3.147, 6.839, 9.952], [8.843, 6.573, 1.173], [9.348, 8.128, 8.522], [4.871, 8.72, 7.763], [0.626, 3.493, 1.228], [8.894, 8.268, 11.01], [2.24, 2.142, 4.107], [10.506, 2.016, 5.852], [10.916, 2.976, 3.468], [6.627, 6.9, 11.512], [9.067, 6.672, 3.911], [4.565, 2.701, 11.457], [6.338, 0.205, 2.807], [5.039, 1.853, 8.878], [1.398, 4.487, 3.492], [5.031, 9.633, 2.991], [2.421, 4.808, 8.402], [6.726, 9.123, 5.19], [4.239, 7.588, 0.692], [3.538, 3.957, 5.773], [1.528, 9.886, 8.357], [10.667, 4.863, 5.158], [3.725, 0.412, 2.685], [8.718, 5.613, 10.494], [9.508, 2.889, 9.756], [1.039, 0.006, 6.336], [4.882, 11.012, 4.907], [2.451, 1.296, 8.837], [8.186, 2.788, 7.508], [5.051, 5.076, 0.935], [4.823, 2.207, 4.26], [4.667, 6.183, 6.848], [4.607, 9.355, 10.292], [11.72, 7.193, 4.433], [6.434, 2.848, 1.416], [10.978, 10.056, 7.206], [9.143, 10.501, 9.599], [1.722, 5.561, 5.742], [11.255, 4.609, 10.941], [6.602, 10.275, 9.0], [8.652, 11.006, 4.203], [7.816, 0.85, 9.125], [11.63, 1.38, 8.406], [9.014, 3.417, 0.697], [4.258, 8.308, 5.237], [3.79, 3.052, 2.093], [4.611, 4.723, 9.707], [4.22, 11.172, 8.309], [7.031, 3.284, 9.918], [6.035, 3.352, 6.257], [9.275, 8.601, 5.695], [11.307, 9.126, 10.089]], "Si": [[0.808, 3.745, 11.385], [0.825, 10.22, 6.895], [5.061, 9.904, 8.849], [4.154, 7.74, 6.745], [8.258, 6.854, 11.439], [10.174, 3.315, 4.902], [0.992, 9.884, 9.917], [3.571, 1.939, 3.235], [7.96, 11.064, 8.657], [8.128, 2.418, 9.066], [7.952, 3.146, 1.89], [1.006, 1.158, 9.572], [4.647, 2.692, 5.78], [3.068, 5.232, 9.842], [4.977, 3.463, 1.083], [7.531, 2.717, 6.053], [5.246, 9.418, 4.625], [5.545, 6.633, 0.963], [4.947, 11.267, 3.26], [9.71, 9.012, 9.843], [0.091, 4.054, 2.628], [10.602, 6.094, 4.045], [3.879, 0.991, 8.174]]}}, "run_times": ["melt and quench on the learned potential PET-MAD-S 1.6 (with VASP's single points, to correct its pressure), 5 runs (102 atoms): 5,595 to 11,861 s each on 4 vCPUs (AMD EPYC).", "r²SCAN+rVV10 relaxation in VASP, 6 runs (99 to 102 atoms): 552 to 1,720 s each on 16 vCPUs (AMD EPYC, Intel Xeon).", "r²SCAN response to a field in VASP, 4 runs (99 to 102 atoms): 1,088 to 2,840 s each on 16 vCPUs (AMD EPYC, Intel Xeon).", "r²SCAN response to a field in VASP (again, by damped steps, as the Born charges had missed their sum rule), 3 runs (99 to 102 atoms): 1,404 to 6,089 s each on 16 vCPUs (AMD EPYC, Intel Xeon).", "r²SCAN+rVV10 force constants in VASP, 4 runs (99 to 102 atoms): 1,093 to 2,295 s each on 16 vCPUs (AMD EPYC, Intel Xeon).", "r²SCAN+rVV10 elastic constants in VASP, 6 runs (99 to 102 atoms): 1,538 to 4,290 s each on 16 vCPUs (AMD EPYC, Intel Xeon).", "HSE06 levels in VASP, 4 runs (99 to 102 atoms): 251 to 261 s each on 16 vCPUs (AMD EPYC).", "r²SCAN optical spectrum in VASP, 4 runs (99 to 102 atoms): 524 to 678 s each on 16 vCPUs (AMD EPYC, Intel Xeon).", "melt and quench on the learned potential PET-MAD-S 1.6 (99 atoms): 3,506 s on 4 vCPUs (Intel Xeon)."]}